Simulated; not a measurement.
{"formula": "Mg2InPN4", "space_group": "Pmn2_1", "property": "point defect", "of": {"defect": "In vacancy"}, "method": {"name": "r²SCAN supercell at one k-point, searched from several starting structures in PBEsol, corrected for its size, and set against HSE06's band edges", "program": "VASP 6.6.1, with our DFT code for the band edges and the permittivity, and pydefect 0.10.1 for the correction", "known_error": "This sort of defect wasn't checked systematically, but donors' levels deeper than 0.1 eV were 0.4 eV from measured ones on average, and anion vacancies' 0.6 eV, and localised holes were up to 0.8 eV too deep; formation energies were 0.5 eV off for Schottky and Frenkel pairs, nearly all in halides, and a like calculation of neutral oxygen vacancies was 0.8 eV off."}, "notes": ["Charges from +3 to −3 were calculated, in a supercell of 64 atoms whose images lie 10.0 Å apart. There, at one mean-value k-point, away from Γ, VASP relaxed 43 defect structures with PBEsol, and then, with r²SCAN, the best at each charge that the defect held. A relaxation stops, often at its first step in the second functional, once it is predicted to gain under 4 meV more in the first or 8 meV in the second, and that gain is counted. One that runs out of steps may have up to 50 meV left. The size correction (after Kumagai and Oba) uses a static permittivity of 7.8 to 9.9 by axis.", "At a charge of −1 or above, the vacancy's holes can bond the anions around it in many ways. So further starting structures brought those anions together, or moved one towards the empty site. The most promising new structures, if any, were also relaxed in r²SCAN, and count where it finds them clearly lower. A still lower one isn't ruled out.", "The remaining notes are on the crystal's structure and ground state.", "The gap in r²SCAN is typically 20 to 30% too narrow, by our tests."], "caution": "Some of these results are doubtful; see the notes after them.", "structure": {"cell": {"a": 6.433, "b": 5.662, "c": 5.23}, "sites": [["Mg", "4b", 0.2472, 0.169, 0], ["In", "2a", 0, 0.3522, 0.4981], ["P", "2a", 0, 0.676, 0.9925], ["N", "2a", 0, 0.3938, 0.0828], ["N", "2a", 0, 0.6898, 0.6775], ["N", "4b", 0.2078, 0.8188, 0.1046]], "relaxed_in": "r²SCAN", "starting_structure": "a calculated one from the Alexandria database"}, "values": {"host_band_gap_eV": 3.22, "stable_charges": null, "transition_levels": [{"charges": "0/-1", "above_valence_band_eV": null, "below_conduction_band_eV": null}, {"charges": "-1/-2", "above_valence_band_eV": null, "below_conduction_band_eV": null}, {"charges": "-2/-3", "above_valence_band_eV": 2.32, "below_conduction_band_eV": 0.9, "kind": "hole localised at the defect"}], "formation_energy_with_fermi_level_at_valence_band_top_eV": {"+3": 3.72, "0": null, "-1": 6.85, "-2": 8.66, "-3": 10.98}, "formation_energy_with_fermi_level_in_mid_gap_eV": 5.24, "growth_for_these_energies": {"chemical_potentials_from_elements_at_0_K_eV": {"In": 0.0}, "in_equilibrium_with": ["the phases into which the crystal would decompose, in its place", "elemental In", "solid InN from the Materials Project"]}, "unpaired_electrons": {"-1": 2, "-2": 1, "-3": 0}}, "ground_state": {"method": "r²SCAN", "program": "our DFT code", "energy_above_hull_meV_per_atom": 8, "magnetic_order": "none"}, "notes_on_the_results": {"notes": ["Aligned by the mean electrostatic potential, HSE06's valence-band top lies 0.65 eV below r²SCAN's, and its conduction-band bottom 0.19 eV above r²SCAN's, whose gap is 2.38 eV with the supercell's settings. Unless it is said below, a deep level stays put while those edges move, so its depth changes by that edge's shift.", "The level (0/−1) isn't given: a further hole may well be held like the one before it, but this method can't show how deeply. Whatever that state's energy, the charges +1 and −1 cross 0.52 eV above the valence-band top and 2.69 eV below the conduction-band bottom, so the acceptor level is at least that deep. The level (−1/−2) isn't settled, since if the localised hole comes out too deep, it comes out too near the valence band. The crossing (−1/−3) doesn't depend on that, and lies 2.07 eV above the valence-band top. At the level (−2/−3) the hole is localised on a single N (one with 2 Mg and 1 P neighbours). Its energy is taken from the orbital that it empties, in the distorted cell with that orbital filled, since r²SCAN would spread it out, and moves with the valence-band top from r²SCAN to HSE06.", "At a charge of −3, its 4 nearest N (at first 2.13 to 2.19 Å away) move about 0.2 Å outwards. At a charge of −1, with two unpaired electrons and 64% of the atoms' spin on four N, its 4 nearest N (at first 2.13 to 2.19 Å away) move by 0.1 to 0.3 Å outwards. At a charge of +3, one N atom nearby moves 2.7 Å, into the empty site, and then has 2 N at 1.34 Å. At a charge of −2 the defect has the localised hole. 64% of its orbital is on one N, with 12% in all on two more N nearby. The first N's bond to P, of 1.58 Å, lengthens by 0.06 Å, and its 2 bonds to Mg, of 1.96 Å, lengthen by 0.07 Å.", "At a charge of +1 it or the atoms near it can rearrange, but the best such structure that was found misses being stable by 0.52 eV where it comes nearest: one N atom nearby moves 1.2 Å, and then has 1 N at 1.25 Å, while one other N atom moves 1.1 Å.", "By these energies the crystal can't form from N₂ at 1000 K and 1 bar (−1.03 eV for N), so, of the growths that its competing phases allow, the one that needs the least of that gas is taken, whether or not it is the best. These energies put the crystal 8 meV per atom above its competing phases of other formulas, which is within the functional's error, so it is taken as level with them, which narrows the chemical potentials' range or fixes them.", "The following capture's numbers are only for information, and aren't settled, since the energy of one of its two charges isn't. At a charge of +3 the defect can capture an electron from the conduction-band bottom, which frees 2.25 eV. The atoms then move, by 2.7 amu^½ Å in mass-weighted distance, and give 0.83 eV to phonons, so the emission peaks at 1.41 eV. Of that relaxation, 0.12 eV is the correction for the cell's size, mostly for the ions' polarisation beyond it. The motion and its forces are only those within the cell. By the forces that set off that motion, the phonons' mean energy is 55 meV, and so the Huang–Rhys factor is 15. That makes the band 0.50 eV wide at half its height in the cold, and 0.57 eV at 300 K. The two states' parabolas cross 0.60 eV up, which is the classical barrier to capture without light. Any error in HSE06's gap passes into these energies. This capture is at the level (+3/+2), 0.97 eV above the valence-band top and 2.25 eV below the conduction-band bottom. That isn't among the levels above, since the state at a charge of +2 misses being stable by 0.19 eV where it comes nearest. In that state, with one unpaired electron and 65% of the atoms' spin on one P and three N, one N atom nearby moves 2.7 Å, into the empty site, and then has 2 N at 1.34 Å.", "These further numbers aren't settled. By r²SCAN's own states, at +3, +2, +1, 0, −1, −2 and −3, without the trapped one, (0/−1) lies 0.28 eV inside the valence band, and (+3/−1) lies 0.78 eV above the valence-band top.", "With the Fermi level at the conduction-band bottom, Mg on In's site and a distant vacancy of Mg together cost 0.9 eV less, so there this vacancy may turn into such a pair. Whether a charge more positive than 0 is stable isn't known, since that turns on an energy that this method can't give.", "These numbers aren't settled, and are only for information. The charges that came out stable are +3, −1, −2 and −3. With the Fermi level at the valence-band top, the formation energy came out at 4.69 eV at a charge of +2, 5.80 eV at +1 and 6.60 eV or less at 0. A bound isn't a run's energy, but that of the next charge with a weakly bound carrier added. Counted from the valence-band top, the runs put the level (+3/−1) at 0.78 eV and the level (−1/−2) at 1.82 eV.", "The size correction reaches 3.1 eV, so the energy at a charge of −3 is less sure. The charge −2 is stable by only 0.25 eV, which is within this method's error, so it may not be stable at all. Each charge's spin was chosen at a k-point that splits degenerate levels, and in PBEsol unless another came close there, so a higher one may be the true one. Only the nearest neighbours are listed, so longer bonds may be left out. HSE06 often makes so wide a gap too narrow, by a few tenths of an eV or, in the widest, by over 2 eV, so levels may lie further from one edge or both than is given, and one just inside the true gap may be missed. The edges' error also passes into the formation energies of charged states, and of those with a shallow or localised carrier."]}, "run_times": {"this_property": ["Our DFT code, r²SCAN single point (16 atoms, 48 k-points): 7 s on 4 vCPUs (Intel Xeon 6975P-C).", "Our DFT code, HSE06 single point with band energies (16 atoms, 54 k-points, bands at 2 k-points): 54 s on 16 vCPUs (AMD EPYC).", "Our DFT code, r²SCAN single point with band energies (16 atoms, 108 k-points, bands at 4 k-points): 18 s on 4 vCPUs (AMD EPYC).", "Our DFT code, r²SCAN DFPT Γ-point phonons, permittivity and Born charges with their ground state (16 atoms, 96 k-points, further k-points of its own for the field's response): 52 s on 16 vCPUs (AMD EPYC).", "pydefect, finite-size charge corrections, 57 runs: 2 to 5 s each on 4 vCPUs (AMD EPYC), summing to 2.5 min.", "Its runs, timed or not, include those on the perfect crystal, and any on an element, but not those behind its hull of competing phases."]}}